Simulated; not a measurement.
{"formula": "Y4In2CN", "space_group": "P-3m1", "property": "orbital make-up of the electronic states", "method": {"name": "r²SCAN, with Löwdin's projections of the states", "program": "our DFT code", "known_error": "In our tests on 61 crystals, our DFT code and VASP agreed within 0.05 eV on a centre and 1 point on a share nine times in ten, but another choice of orbitals often changes a share by 10 to 60% of itself, and typically moves a centre by 0.1 eV, or by 0.3 for an early metal's d and 0.7 for a metal's p."}, "notes": ["Our DFT code projects the states on free atoms' orbitals, made orthogonal by Löwdin's method, and our own script averages over energy, so counts and shares are approximate.", "A shell's centre is the mean energy of the middle 80% of its filled states, over all its element's atoms, and its marks are the means around their 10% and 90% points. Its count includes its share of the bonds, so a formally empty shell has one too.", "What a shell has below the lowest energy that is counted, as in the 2s bands of N, O and F, is left out, so its count can be short.", "Energies are from the Fermi level, and states are counted down to −12 eV, or −17 for In 5s. A shell may have gaps between its marks, so its centre is a mean and needn't be a level. Weight in a distant band can pull a mark far out, and the centre too.", "Densities of states are of both spins, and are converged to about 5%, except beside narrow peaks and in dips. Those at the Fermi level are averaged over about 0.1 eV, so beside a steep edge they take in its tail.", "The rest of the states lies in shells that aren't named, such as most elements' outer s, or in no orbital, as between the atoms. Most metals' empty p shells aren't projected on, so their neighbours' counts and shares take in part of that weight.", "The d shell of Y is wide enough to take in part of the neighbours' states, so its weight in the filled states and at the Fermi level can be too high.", "These states are calculated without spin–orbit coupling, which would split In 5p."], "structure": {"cell": {"a": 3.577, "c": 15.949}, "sites": [["Y", "2d", "1/3", "2/3", 0.0851], ["Y", "2d", "1/3", "2/3", 0.4165], ["In", "2d", "1/3", "2/3", 0.7465], ["C", "1a", 0, 0, 0], ["N", "1b", 0, 0, 0.5]], "relaxed_in": "r²SCAN", "starting_structure": "a calculated one from the Open Quantum Materials Database"}, "values": {"filled_shells": {"Y 4d": {"electrons_per_atom": 1.8, "centre_eV": -2.11, "lower_mark_eV": -5.8, "upper_mark_eV": -0.3}, "In 5s": {"electrons_per_atom": 1.3, "centre_eV": -4.88, "lower_mark_eV": -6.8, "upper_mark_eV": -2.3}, "In 5p": {"electrons_per_atom": 2.2, "centre_eV": -1.48, "lower_mark_eV": -5.2, "upper_mark_eV": -0.3}, "C 2p": {"electrons_per_atom": 3.4, "centre_eV": -1.65, "lower_mark_eV": -2.7, "upper_mark_eV": -0.9}, "N 2p": {"electrons_per_atom": 4.1, "centre_eV": -3.55, "lower_mark_eV": -4.2, "upper_mark_eV": -3.0}}, "states_at_the_fermi_level_per_eV_per_atom": 0.43, "mean_states_per_eV_per_atom_in_ranges_from_the_fermi_level": {"−1.5 to 0 eV": 0.72, "−0.3 to 0 eV": 0.45, "0 to 0.3 eV": 0.45, "0 to 1.5 eV": 0.39}, "shares_at_the_fermi_level_percent": {"Y 4d": 66, "In 5p": 25, "In 5s": 3, "C 2p": 1, "N 2p": 1, "the rest": 4}, "states_at_the_fermi_level_per_eV_per_atom_of_its_element": {"Y 4d": 0.56, "In 5s": 0.05, "In 5p": 0.43, "C 2p": 0.04, "N 2p": 0.038}}, "ground_state": {"method": "r²SCAN", "program": "our DFT code", "energy_above_hull_meV_per_atom": 109, "magnetic_order": "none"}, "notes_on_the_results": {"notes": ["Within 1.5 eV of the Fermi level the density of states, per eV and atom and averaged over about 0.1 eV, is highest (0.95) at −0.40 eV. It stays above half of that from −1.73 to −0.18 eV, which reaches beyond those 1.5 eV. Within 1.5 eV of the Fermi level it is lowest (0.30) at +0.90 eV."]}, "run_times": {"this_property": ["Our DFT code, r²SCAN single point with density of states (8 atoms, 363 k-points, 2,205-point k-mesh for the density of states): 11 s on 16 vCPUs (AMD EPYC)."]}}